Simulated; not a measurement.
{"formula": "MgZnGa6", "space_group": "P4/mmm", "property": "optical response and colour of a metal", "method": {"name": "r²SCAN", "program": "dft", "known_error": "In our tests on 21 metals, its reflectance near 633 nm missed the measured one by 4 percentage points in the median, but by 19 to 28 in copper, TiN and AuAl₂, and in an earlier test by 38 in VN."}, "notes": ["The spectrum is that of independent particles, without local fields or spin–orbit coupling. The free electrons' damping isn't calculated, but taken as 0.1 eV. The transitions between bands are smeared by 0.1 eV, and their lifetimes, which would smooth peaks and dips, are left out.", "A reflectance is a flat surface's at normal incidence, and the colour is that of its mirror reflection in daylight. They and ε are means over polarisations. The film is free-standing and has that mean ε, and the sunlight is AM1.5G. The sphere is far smaller than the wavelength, and a value for a range is a mean over photon energy.", "The lowest plasmon is taken as the first energy at which ε₁ rises through zero with an ε₂ under 2, or under 5 if that zero is sharp. The strongest peak of energy loss can lie far higher. Over 8 eV ε₁ often grazes zero, so the plasmon can be many eV wide, and another zero could have counted. Its energy hasn't been tested against measurement."], "values": {"unscreened_plasma_energy_of_free_electrons_eV": 6.72, "least_unscreened_plasma_energy_over_polarisations_eV": 5.88, "polarisation_of_plasmon_and_onset": "across c", "lowest_plasmon_eV": 13.55, "interband_onset_eV": null, "reflectance_percent": {"450 nm": 78, "550 nm": 78, "633 nm": 74, "650 nm": 74}, "permittivity_at_633_nm": {"ε1": -21, "ε2": 38}, "interband_ε2": {"0.5 eV": 88, "0.75 eV": 99, "1 eV": 61, "1.25 eV": 48, "1.5 eV": 56, "2 eV": 38, "3 eV": 14, "5 eV": 3.1}, "plasmonic_quality_−ε1/ε2_at_633_nm": 0.56, "colour_CIELAB": {"L*": 90, "a*": -1, "b*": -1, "C*": 2}, "sunlight_absorbed_by_an_opaque_piece_percent": 23, "daylight_through_a_10_nm_film_percent": 9, "width_of_hyperbolic_range_eV": 0.0, "absorption_of_a_small_sphere_in_water_um2_per_um3": {"400 to 700 nm": 6.6, "700 to 1350 nm": 2.4}, "mean_interband_ε2_from_800_to_2500_nm": 69}, "structure": {"cell": {"a": 4.051, "c": 9.06}, "sites": [["Mg", "1a", 0, 0, 0], ["Zn", "1b", 0, 0, 0.5], ["Ga", "2h", 0.5, 0.5, 0.1347], ["Ga", "4i", 0, 0.5, 0.3158]], "relaxed_in": "r²SCAN", "starting_structure": "a calculated one from the Alexandria database"}, "ground_state": {"method": "r²SCAN", "program": "dft", "energy_above_hull_meV_per_atom": 76, "magnetic_order": "none"}, "notes_on_the_results": {"notes": ["The free electrons' plasma energy is 6.72 eV (7.1 across c and 5.9 along c). The plasmon is given for light polarised across c, where the crystal conducts best. With the transitions between bands, the lowest plasmon lies at 13.55 eV, where that polarisation's ε₁ rises through zero and ε₂, with the free electrons' part, is 0.17.", "For light polarised across c, the ε₂ of the transitions between bands is already over 1 at 0.3 eV, the lowest energy that is looked at, so no onset is given. A clear window, in which it stays under 1 just above the plasmon, is looked for only where the plasmon lies under 5 eV.", "At 633 nm, depending on the polarisation, it reflects 71% across c and 80% along c, a contrast of 10 points by the unrounded values.", "The absorption of a small sphere of it in water has no strong, clear peak between 0.5 and 5 eV, but rises to 57 μm² per μm³ by 5 eV. The sphere's plasmon needs ε₁ near −3.5 and a small ε₂.", "The remaining notes are on the crystal's structure and ground state.", "The crystal's relaxation began in space group C2/m with 8 atoms in the primitive cell, and ended within 0.03 Å of the higher symmetry of space group P4/mmm."]}, "run_times": {"this_property": ["r²SCAN single point with independent-particle optics (8 atoms, 384 k-points, 192-point k-mesh for the optics, 97 bands, k·p interpolation between the k-points): 3.8 min on 4 vCPUs (Intel Xeon)."]}}